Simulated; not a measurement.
{"property": "hyperfine couplings of a paramagnetic defect, as ESR and ENDOR would see them", "host": "β-Si₃N₄", "formula": "Si3N4", "defect": "a vacancy of N", "symbol": "v_N", "charge": -2, "spin_S": "1/2", "lies_on": "site 2 of N's 2 kinds (3 Si at a mean 1.74 Å in the crystal)", "method": "Every coupling is calculated by DFT, and not measured, in the plane-wave PAW program VASP 6.6.1 (a patched build), with the tensors as in Szász, Hornos, Marsman and Gali (Phys. Rev. B 88, 075202). Each is under its method's name: the screened hybrid HSE06; DD-PBE0, an unscreened hybrid with a share of 1/ε∞ = 0.248 of exact exchange (with ε∞ from r²SCAN in our DFT code); the meta-GGA r²SCAN; or the GGA PBEsol. With less exact exchange a trapped carrier tends to spread further. The cell has 168 sites, on r²SCAN's lattice from our DFT code, with the Γ point alone, a cutoff of 400 eV and the PAW files N and Si_GW. The starting structure and the spin came from an earlier search over sites, shapes and spins, in r²SCAN and HSE06 in our DFT code. HSE06 relaxed it at that spin, aiming at forces under 0.05 eV/Å. Each method was then made self-consistent at that one structure and spin, from HSE06's orbitals. The contact term includes VASP's perturbative term for the core's polarisation at N, which VASP finds with a GGA's potential in every method. It leaves out the frozen core's polarisation at Si. The calculation is scalar-relativistic, with no spin–orbit coupling, and so has no g shift and no orbital term. It has no vibrations either. Nuclear spins, moments and abundances are from EasySpin's table, after Stone (IAEA INDC(NDS)-0658 and 0650).", "lab_check": "For nuclei other than transition-metal guests' own, the method passed its check against 73 measured couplings of 45 centres: HSE06's median error in a coupling's size was 7%, with 65 within 30%. DD-PBE0's was 7%, r²SCAN's 10% and PBEsol's 19%. HSE06's median error in 16 measured quadrupole couplings' sizes was 8%, and 58 of 71 centres had the point group of their source's model. Signs weren't checked, and many of the measured values were read from abstracts or from others' tables. Another 8 measured centres have no finished calculation.", "known_error": "In tests in HSE06 on a few centres, the largest coupling of the atom with the most spin changed by up to 7% in a cell twice as large (5 centres, in SiC, AlN, Si₃N₄ and HfO₂), by up to 3% with a higher cutoff and finer grids (9 centres), and by under 1% when relaxed further (10). In the first two of those tests, weaker couplings changed by up to 11% and 6%. All of those were at the Γ point. For five more centres in smaller cells of InGaZnO₄, In₂O₃ and ZnO, three of them at a mean-value point, the higher cutoff and finer grids changed none by over 4%. In narrower gaps the spin reaches further, and the errors are larger: for Se⁺ in Si, in PBEsol, 512 sites on a mesh changed the nearest Si's coupling by about 20%, and a weaker one by over a factor of two. Each PAW file was tested on a few small radicals or free ions, against all-electron X2C in PySCF in the same functional, with the coupling's operator by our own code. Each isotope below has VASP's error in a for the worst test with s-like spin, and for the worst with pure p or d spin, whose a comes from polarisation alone, where there was such a test. Those errors are percentages of the all-electron HSE06 value, and a positive one lies on the side away from zero. With p or d spin, much of r²SCAN's and PBEsol's difference from HSE06 in a is this error in the core's treatment, so b and the atoms' spins compare the functionals more fairly. The field gradients weren't tested in that way. Quadrupole couplings of B, Zn, Ga, Ge and In may be somewhat off. Searching 61 defects again, with three times the random moves, found a lower state at 7 of their 183 stable charges (4%).", "definitions": "Couplings are for H = S·A·I, with the state's whole spin S, and include the sign of the isotope's magnetic moment. The isotropic part a is the contact term. The axial part b is half of the dipolar principal value of largest size, so an axial tensor has a + 2b along its axis and a − b across it. At g = 2, 28.0 MHz splits a line by 1 mT. Vzz is the electric field gradient's principal value of largest size, and η is |Vxx − Vyy|/|Vzz|. In the methods other than HSE06, b and Vzz are from the principal values whose axes lie nearest to HSE06's. An atom's spin is the net spin, in electrons, of all the space that is nearer to it than to any other atom, so a vacancy's is shared among its neighbours. The parts by angular momentum are those within its PAW sphere, which misses much of a diffuse orbital and can take in some of a neighbour's. Places are in Å from the defect's middle. They and the axes are in the Cartesian frame of the primitive cell below. A small v is a vacancy.", "structure_in_HSE06": {"in_words": "A 3-fold site of N is empty. Of the host's other atoms, these have drawn together: Si–Si from 3.05 to 2.47 Å and Si–Si from 3.05 to 2.47 Å.", "atoms_as_element_x_y_z_spin": ["Si -1.12 0.61 0.00 0.23", "Si 0.66 -0.38 -1.39 0.19", "Si 0.67 -0.37 1.39 0.19"]}, "spin_on_all_atoms_by_element": {"HSE06": {"N": 0.29, "Si": 0.71}, "DD-PBE0": {"N": 0.29, "Si": 0.71}, "r²SCAN": {"N": 0.29, "Si": 0.71}, "PBEsol": {"N": 0.3, "Si": 0.7}}, "isotopes": {"²⁹Si": {"I": "1/2", "γ/2π_MHz/T": -8.465, "natural_abundance_percent": 4.6832, "tests_on_radicals": {"with s-like spin": {"all_electron_a_in_HSE06_MHz": -416, "VASP's_error_percent": {"HSE06": 1, "r²SCAN": -5, "PBEsol": 2}}, "with pure p spin": {"all_electron_a_in_HSE06_MHz": -145, "VASP's_error_percent": {"HSE06": 3, "r²SCAN": -15, "PBEsol": 8}}, "VASP's_error_in_b_in_HSE06_percent": -1}}, "¹⁴N": {"I": "1", "γ/2π_MHz/T": 3.078, "Q_barn": 0.02044, "natural_abundance_percent": 99.632, "tests_on_radicals": {"with s-like spin": {"all_electron_a_in_HSE06_MHz": 127, "VASP's_error_percent": {"HSE06": 2, "r²SCAN": 13, "PBEsol": 5}}, "with pure p spin": {"all_electron_a_in_HSE06_MHz": 26.2, "VASP's_error_percent": {"HSE06": 6, "r²SCAN": 67, "PBEsol": 22}}, "VASP's_error_in_b_in_HSE06_percent": 3}}}, "about_the_shells": "No symmetry was imposed on the runs. The approximate point group has those of the crystal's operations that keep the nearby atoms within 0.07 Å (0.2 Å in a flexible network, if its bonds match), and the main spins and their couplings within 15%, in HSE06 or on a mesh if one was run. Spins and tensors are averaged over it, since the supercell and its k-point often have less symmetry than the defect. Where they split like nuclei by more than that, the group found is too low. A shell is the nuclei of one element that lie about as far from the defect's middle and whose principal values match within about 5% of the largest, by symmetry or by chance. Its values are their mean, and its place, neighbours and axis are those of one of them. Only the defect's own atoms, those with the most spin and the most strongly coupled are given, and none that lies nearly as close to the defect's image in the next cell. The values are for one frozen structure, whose spin can be gathered on fewer atoms than ESR finds. A real centre that hops or tunnels between like distortions shows their average, and one on another of the host's sites may differ.", "approximate_point_group": "Cs", "shells": [{"nucleus": "²⁹Si", "count": 1, "role": "the one with the most spin in HSE06", "place_Å": "-1.12 0.61 0.00", "neighbours": "3 N at 1.83 to 1.91 Å and 2 Si at 2.47 Å", "spin_on_each_atom": {"HSE06": 0.234, "DD-PBE0": 0.234, "r²SCAN": 0.24, "PBEsol": 0.223}, "spin_in_its_sphere_in_HSE06": {"s": 0.057, "p": 0.048, "d": 0.015}, "isotropic_a_MHz": {"HSE06": -541, "DD-PBE0": -540, "r²SCAN": -539, "PBEsol": -481}, "axial_b_MHz": {"HSE06": -16.9, "DD-PBE0": -17.0, "r²SCAN": -17.6, "PBEsol": -15.6}, "principal_values_in_HSE06_MHz": [-575, -532, -517], "axis_of_b_in_HSE06": "0.96 0.28 0.00"}, {"nucleus": "²⁹Si", "count": 2, "place_Å": "0.66 -0.38 -1.39", "from_the_nearest_atom_with_the_most_spin_Å": 2.47, "neighbours": "3 N at 1.79 to 1.82 Å and 1 Si at 2.47 Å", "spin_on_each_atom": {"HSE06": 0.187, "DD-PBE0": 0.187, "r²SCAN": 0.182, "PBEsol": 0.176}, "spin_in_its_sphere_in_HSE06": {"s": 0.009, "p": 0.033, "d": 0.022}, "isotropic_a_MHz": {"HSE06": -82.3, "DD-PBE0": -80.9, "r²SCAN": -77.5, "PBEsol": -91.2}, "axial_b_MHz": {"HSE06": -15.8, "DD-PBE0": -15.8, "r²SCAN": -16.5, "PBEsol": -13.7}, "principal_values_in_HSE06_MHz": [-114, -69.7, -63.4], "axis_of_b_in_HSE06": "0.04 -0.41 0.91"}, {"nucleus": "²⁹Si", "count": 1, "place_Å": "-2.71 3.42 -0.01", "from_the_nearest_atom_with_the_most_spin_Å": 3.23, "neighbours": "4 N at 1.70 to 1.75 Å", "spin_on_each_atom": {"HSE06": 0.018, "DD-PBE0": 0.018, "r²SCAN": 0.019, "PBEsol": 0.019}, "spin_in_its_sphere_in_HSE06": {"s": 0.007, "p": 0.008, "d": 0.002}, "isotropic_a_MHz": {"HSE06": -69.1, "DD-PBE0": -68.8, "r²SCAN": -74.5, "PBEsol": -79.2}, "axial_b_MHz": {"HSE06": -3.06, "DD-PBE0": -3.06, "r²SCAN": -3.2, "PBEsol": -2.95}, "principal_values_in_HSE06_MHz": [-75.2, -66.0, -66.0], "axis_of_b_in_HSE06": "0.96 -0.27 0.00"}, {"nucleus": "²⁹Si", "count": 2, "place_Å": "1.04 -3.11 2.91", "from_the_nearest_atom_with_the_most_spin_Å": 5.19, "neighbours": "4 N at 1.71 to 1.75 Å", "spin_on_each_atom": {"HSE06": 0.015, "DD-PBE0": 0.015, "r²SCAN": 0.016, "PBEsol": 0.016}, "spin_in_its_sphere_in_HSE06": {"s": 0.006, "p": 0.007, "d": 0.001}, "isotropic_a_MHz": {"HSE06": -56.0, "DD-PBE0": -55.6, "r²SCAN": -59.6, "PBEsol": -62.7}, "axial_b_MHz": {"HSE06": -2.6, "DD-PBE0": -2.6, "r²SCAN": -2.71, "PBEsol": -2.5}, "principal_values_in_HSE06_MHz": [-61.2, -53.5, -53.3], "axis_of_b_in_HSE06": "-0.12 -0.40 0.91"}, {"nucleus": "¹⁴N", "count": 1, "place_Å": "-1.33 2.43 0.00", "from_the_nearest_atom_with_the_most_spin_Å": 1.83, "neighbours": "3 Si at 1.70 to 1.83 Å", "spin_on_each_atom": {"HSE06": 0.062, "DD-PBE0": 0.063, "r²SCAN": 0.063, "PBEsol": 0.062}, "spin_in_its_sphere_in_HSE06": {"s": 0.014, "p": 0.03}, "isotropic_a_MHz": {"HSE06": 43.7, "DD-PBE0": 43.7, "r²SCAN": 46.3, "PBEsol": 41.9}, "core's_part_of_a_in_HSE06_MHz": -1.41, "axial_b_MHz": {"HSE06": 2.3, "DD-PBE0": 2.31, "r²SCAN": 2.32, "PBEsol": 2.25}, "principal_values_in_HSE06_MHz": [48.3, 41.5, 41.2], "axis_of_b_in_HSE06": "-0.34 0.94 0.00", "quadrupole_coupling_eQVzz/h_MHz": {"HSE06": -2.41, "DD-PBE0": -2.42, "r²SCAN": -2.39, "PBEsol": -2.26}, "η_in_HSE06": 0.38}, {"nucleus": "¹⁴N", "count": 2, "place_Å": "0.99 -2.17 1.48", "from_the_nearest_atom_with_the_most_spin_Å": 3.79, "neighbours": "3 Si at 1.71 to 1.82 Å", "spin_on_each_atom": {"HSE06": 0.053, "DD-PBE0": 0.053, "r²SCAN": 0.053, "PBEsol": 0.053}, "spin_in_its_sphere_in_HSE06": {"s": 0.012, "p": 0.019}, "isotropic_a_MHz": {"HSE06": 37.8, "DD-PBE0": 37.8, "r²SCAN": 39.6, "PBEsol": 37.1}, "core's_part_of_a_in_HSE06_MHz": -0.72, "axial_b_MHz": {"HSE06": 1.63, "DD-PBE0": 1.64, "r²SCAN": 1.69, "PBEsol": 1.58}, "principal_values_in_HSE06_MHz": [41.1, 36.4, 36.0], "axis_of_b_in_HSE06": "-0.39 0.79 -0.47", "quadrupole_coupling_eQVzz/h_MHz": {"HSE06": -2.21, "DD-PBE0": -2.22, "r²SCAN": -2.15, "PBEsol": -2.07}, "η_in_HSE06": 0.12}, {"nucleus": "¹⁴N", "count": 2, "place_Å": "2.35 0.25 -1.45", "from_the_nearest_atom_with_the_most_spin_Å": 3.79, "neighbours": "3 Si at 1.71 to 1.81 Å", "spin_on_each_atom": {"HSE06": 0.014, "DD-PBE0": 0.014, "r²SCAN": 0.014, "PBEsol": 0.013}, "spin_in_its_sphere_in_HSE06": {"s": 0.001, "p": 0.003}, "isotropic_a_MHz": {"HSE06": 3.83, "DD-PBE0": 3.81, "r²SCAN": 4.34, "PBEsol": 3.09}, "core's_part_of_a_in_HSE06_MHz": -0.16, "axial_b_MHz": {"HSE06": 0.45, "DD-PBE0": 0.45, "r²SCAN": 0.52, "PBEsol": 0.36}, "principal_values_in_HSE06_MHz": [4.74, 3.43, 3.34], "axis_of_b_in_HSE06": "0.73 0.37 -0.57", "quadrupole_coupling_eQVzz/h_MHz": {"HSE06": -2.37, "DD-PBE0": -2.38, "r²SCAN": -2.35, "PBEsol": -2.2}, "η_in_HSE06": 0.21}, {"nucleus": "¹⁴N", "count": 2, "place_Å": "1.09 2.73 1.46", "from_the_nearest_atom_with_the_most_spin_Å": 3.4, "neighbours": "3 Si at 1.73 to 1.74 Å", "spin_on_each_atom": {"HSE06": 0.018, "DD-PBE0": 0.018, "r²SCAN": 0.018, "PBEsol": 0.019}, "spin_in_its_sphere_in_HSE06": {"s": 0.001, "p": 0.006}, "isotropic_a_MHz": {"HSE06": 2.76, "DD-PBE0": 2.77, "r²SCAN": 3.05, "PBEsol": 2.78}, "core's_part_of_a_in_HSE06_MHz": -0.46, "axial_b_MHz": {"HSE06": 0.61, "DD-PBE0": 0.61, "r²SCAN": 0.68, "PBEsol": 0.63}, "principal_values_in_HSE06_MHz": [3.98, 2.19, 2.12], "axis_of_b_in_HSE06": "0.37 0.85 0.37", "quadrupole_coupling_eQVzz/h_MHz": {"HSE06": -2.33, "DD-PBE0": -2.34, "r²SCAN": -2.26, "PBEsol": -2.16}, "η_in_HSE06": 0.14}], "agreement_between_methods": {"about": "Each is against HSE06. The overlap is 1 − Σ|s − s′|/Σ(|s| + |s′|) over all atoms, and is 1 where their spins are the same. The counts and the mean are over the shells above that have a principal value of 5 MHz or more in HSE06, and the mean is of the changes' sizes, in the principal value whose axis lies nearest to that of HSE06's largest. DD-PBE0 has nearly HSE06's share of exact exchange in this host, so their agreement is little test.", "DD-PBE0": {"overlap_of_the_atoms'_spins": 1.0, "shells_with_the_same_sign_of_a": "6 of 6", "same_strongest_shell": true, "mean_change_in_the_largest_principal_value_percent": 0}, "r²SCAN": {"overlap_of_the_atoms'_spins": 0.98, "shells_with_the_same_sign_of_a": "6 of 6", "same_strongest_shell": true, "mean_change_in_the_largest_principal_value_percent": 5}, "PBEsol": {"overlap_of_the_atoms'_spins": 0.96, "shells_with_the_same_sign_of_a": "6 of 6", "same_strongest_shell": true, "mean_change_in_the_largest_principal_value_percent": 7}}, "host_crystal": {"space_group": "P6_3/m", "primitive_cell_Å": ["0.0000 0.0000 -2.9061", "3.8027 -6.5865 0.0000", "-7.6055 0.0000 0.0000"], "supercell_matrix": [[0, 2, 1], [0, 1, -1], [-4, -1, 0]], "nearest_image_Å": 13.2}, "run_times": ["a rough start in PBEsol or PBEsol+U, an HSE06 relaxation, and the couplings in HSE06 and then in the three other methods, in VASP (167 atoms): 3,110 s on 16 vCPUs (AMD EPYC)."]}